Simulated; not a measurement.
{"formula": "Cs2Sb", "space_group": "Pnma", "property": "the gap in a hybrid whose exact exchange follows the crystal's screening at every distance", "method": {"name": "a range-separated dielectric-dependent hybrid, starting from the crystal as relaxed in r²SCAN+rVV10", "program": "dft", "run_in": "DD-RSH-CAM with spin–orbit coupling", "in_general": "DD-RSH-CAM (Chen et al., 2018, Phys. Rev. Materials 2, 073803) has full exact exchange at short range, and at long range a share 1/ε∞, by r²SCAN. Elements beyond Ni bring spin–orbit coupling, except beside some lanthanides. Zero-point motion is omitted. On 37 semiconductors without O or Cu, at measured cells, its mean error was 0.16 eV, and plain HSE06's 0.22. Many oxides' gaps are 0.5 to 1 eV too wide. The DFT code gives the permittivity, the screening and the levels. Our own scripts fit the range, and find the band edges, taking levels between the k-mesh's points from a like hybrid of shorter range."}, "structure": {"cell": {"a": 16.051, "b": 6.346, "c": 11.129}, "sites": [["Cs", "4c", 0.0048, 0.25, 0.1727], ["Cs", "4c", 0.207, 0.25, 0.9123], ["Cs", "4c", 0.255, 0.25, 0.245], ["Cs", "4c", 0.4416, 0.25, 0.918], ["Sb", "4c", 0.1665, 0.25, 0.569], ["Sb", "4c", 0.347, 0.25, 0.5959]], "relaxed_in": "r²SCAN+rVV10", "starting_structure": "a measured one from the Crystallography Open Database"}, "values": {"band_gap_by_DD-RSH-CAM_in_eV": 1.13, "excess_of_the_least_direct_gap_over_the_band_gap_by_DD-RSH-CAM_in_eV": 0.06, "electronic_permittivity_by_r²SCAN": 6.5, "inverse_range_of_the_screening_in_Å⁻¹": 1.06}, "notes_on_the_results": {"notes": ["The DFT code calculated the crystal as relaxed in r²SCAN+rVV10, with no atom moved, and made its orbitals self-consistent in the dielectric-dependent hybrid DD-RSH-CAM. Here its share of exact exchange falls from 100% at short range to 15.4% at long range, and the rest is PBE's. The share is half way down when two electrons are 0.45 Å apart.", "The share at long range is the inverse of the electronic permittivity, which by perturbation theory in r²SCAN is 6.50, the mean of the principal values 6.14, 6.26 and 7.09.", "The inverse range, μ = 1.06 Å⁻¹, is fitted to the screening, as calculated at 2562 wavevectors in the random-phase approximation on r²SCAN's bands.", "Band gap in DD-RSH-CAM, with spin–orbit coupling: 1.13 eV, indirect, from a point near k = (0.5, 0.29, 0) to Γ. The least direct gap is 1.19 eV, at Γ. Without the coupling the band gap is 1.21 eV. Here k is in the reciprocal axes of the conventional cell."]}, "run_times": {"this_calculation": ["r²SCAN DFPT permittivity and Born charges with their ground state (24 atoms, 36 k-points, further k-points of its own for the field's response): 4.5 min on 16 vCPUs (Intel Xeon).", "RPA@r²SCAN dielectric matrix at one q-point with its ground state (24 atoms, 2 k-points, 4,729 empty bands, 100 eV screening cutoff): 24 min on 16 vCPUs (AMD EPYC).", "DD-RSH-CAM single point (24 atoms, 4 k-points): 1.9 min on 32 vCPUs (AMD EPYC).", "DD-RSH-CAM's screened stand-in single point with band energies (24 atoms, 4 k-points, bands at 7 k-points): 4.7 min on 32 vCPUs (AMD EPYC).", "r²SCAN+SOC single point with band energies (24 atoms, 12 k-points, with a search for the band edges over many further k-points): 29 s on 16 vCPUs (AMD EPYC).", "DD-RSH-CAM+SOC single point (24 atoms, 4 k-points): 15 min on 32 vCPUs (AMD EPYC).", "DD-RSH-CAM's screened stand-in+SOC single point with band energies (24 atoms, 4 k-points, bands at 2 k-points): 16 min on 32 vCPUs (AMD EPYC).", "Together these used 28 vCPU-hours."]}}